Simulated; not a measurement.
{"formula": "BiTeCl", "space_group": "P6_3mc", "property": "cell", "units": {"volume": "Å³ per atom", "a": "Å", "c": "Å"}, "notes": ["A calculated cell leaves out zero-point and thermal expansion, unless its method names them.", "The starting structure is a calculated one from the Materials Project, with 6 atoms in the primitive cell.", "A method without structure_from relaxed the crystal itself. Its time sums all of its runs on this crystal, with any search of magnetic orders. A method with structure_from starts from that ground state, whose runs its time leaves out, and so does one with relaxed_again_from, which then relaxes the crystal by its own method. Runs on elements and free atoms, which many crystals share, are mostly left out too. Machines differ, so like runs' times can differ severalfold. K-points are counted before symmetry."], "caution": "Some of these results are doubtful; see the notes after them.", "calculated": {"the local density approximation": [{"method": "LDA", "program": "our DFT code", "values": {"volume": 30.84, "a": 4.202, "c": 12.1}, "vCPU_hours": 0.067, "longest_run": "Our DFT code, LDA relaxation (6 atoms, 54 k-points, 8 steps): 20 s on 4 vCPUs (AMD EPYC)"}], "GGAs": [{"method": "AM05", "program": "VASP 6.6.1", "caution": "Some of these results are doubtful; see the notes after them.", "values": {"volume": 47.35, "a": 4.251, "c": 18.156}, "notes_on_the_results": {"notes": ["Its relaxation moved far from the starting structure, so its bonding may differ from the real crystal's."]}}, {"method": "BLYP", "program": "our DFT code", "caution": "Some of these results are doubtful; see the notes after them.", "values": {"volume": 53.83, "a": 4.431, "c": 18.996}, "vCPU_hours": 0.13, "longest_run": "Our DFT code, BLYP relaxation (6 atoms, 54 k-points, 18 steps): 31 s on 4 vCPUs (AMD EPYC)", "notes_on_the_results": {"notes": ["Its relaxation moved far from the starting structure, so its bonding may differ from the real crystal's."]}}, {"method": "PBE", "program": "VASP 6.6.1", "values": {"volume": 37.41, "a": 4.305, "c": 13.983}}, {"method": "PBE", "program": "our DFT code", "values": {"volume": 37.41, "a": 4.306, "c": 13.978}, "vCPU_hours": 0.072, "longest_run": "Our DFT code, PBE single point with band energies (6 atoms, 54 k-points, bands at 47 k-points): 19 s on 4 vCPUs (AMD EPYC)"}, {"method": "PBEsol", "program": "our DFT code", "values": {"volume": 32.77, "a": 4.229, "c": 12.697}, "vCPU_hours": 0.088, "longest_run": "Our DFT code, PBEsol relaxation (6 atoms, 243 k-points, 6 steps): 34 s on 4 vCPUs (AMD EPYC)"}, {"method": "PBEsol", "program": "VASP 6.6.1", "values": {"volume": 32.76, "a": 4.231, "c": 12.683}}, {"method": "revPBE", "program": "our DFT code", "caution": "Some of these results are doubtful; see the notes after them.", "values": {"volume": 45.61, "a": 4.352, "c": 16.684}, "vCPU_hours": 0.11, "longest_run": "Our DFT code, revPBE relaxation (6 atoms, 54 k-points, 13 steps): 39 s on 4 vCPUs (AMD EPYC)", "notes_on_the_results": {"notes": ["Its relaxation moved far from the starting structure, so its bonding may differ from the real crystal's."]}}, {"method": "RPBE", "program": "our DFT code", "caution": "Some of these results are doubtful; see the notes after them.", "values": {"volume": 43.66, "a": 4.366, "c": 15.87}, "vCPU_hours": 0.12, "longest_run": "Our DFT code, RPBE single point with band energies (6 atoms, 54 k-points, bands at 47 k-points): 23 s on 4 vCPUs (AMD EPYC)"}], "GGAs with dispersion forces": [{"method": "BEEF-vdW", "program": "VASP 6.6.1", "values": {"volume": 37.0, "a": 4.341, "c": 13.601}}, {"method": "optB86b-vdW", "program": "VASP 6.6.1", "values": {"volume": 32.96, "a": 4.258, "c": 12.599}}, {"method": "optB88-vdW", "program": "VASP 6.6.1", "values": {"volume": 33.56, "a": 4.294, "c": 12.61}}, {"method": "PBE+D3", "program": "our DFT code", "values": {"volume": 32.45, "a": 4.246, "c": 12.473}, "vCPU_hours": 0.06, "longest_run": "Our DFT code, PBE+D3 relaxation (6 atoms, 243 k-points, 5 steps): 14 s on 4 vCPUs (AMD EPYC)"}, {"method": "rev-vdW-DF2", "program": "VASP 6.6.1", "values": {"volume": 33.1, "a": 4.27, "c": 12.58}}, {"method": "revPBE+D3", "program": "our DFT code", "values": {"volume": 31.72, "a": 4.228, "c": 12.292}, "vCPU_hours": 0.062, "longest_run": "Our DFT code, revPBE+D3 relaxation (6 atoms, 243 k-points, 5 steps): 14 s on 4 vCPUs (AMD EPYC)"}, {"method": "rVV10", "program": "VASP 6.6.1", "values": {"volume": 33.7, "a": 4.336, "c": 12.417}}, {"method": "vdW-DF-cx", "program": "VASP 6.6.1", "values": {"volume": 32.52, "a": 4.23, "c": 12.59}}, {"method": "vdW-DF2", "program": "VASP 6.6.1", "values": {"volume": 36.89, "a": 4.453, "c": 12.892}}, {"method": "vdW-DF3-opt2", "program": "VASP 6.6.1", "values": {"volume": 32.73, "a": 4.262, "c": 12.48}}], "meta-GGAs": [{"method": "LAK", "program": "VASP 6.6.1", "values": {"volume": 35.52, "a": 4.396, "c": 12.733}}, {"method": "MS2", "program": "VASP 6.6.1", "values": {"volume": 34.37, "a": 4.239, "c": 13.251}}, {"method": "revTPSS", "program": "VASP 6.6.1", "values": {"volume": 37.16, "a": 4.251, "c": 14.245}}, {"method": "r²SCAN", "program": "our DFT code", "values": {"volume": 34.75, "a": 4.285, "c": 13.113}, "vCPU_hours": 0.069, "longest_run": "Our DFT code, r²SCAN relaxation (6 atoms, 243 k-points, 4 steps): 16 s on 4 vCPUs (AMD EPYC)"}, {"method": "r²SCAN", "program": "VASP 6.6.1", "values": {"volume": 34.74, "a": 4.285, "c": 13.107}}, {"method": "r²SCAN", "program": "ABINIT 10.8.3", "values": {"volume": 34.6, "a": 4.286, "c": 13.046}}, {"method": "r²SCAN+D3", "program": "our DFT code", "values": {"volume": 33.14, "a": 4.262, "c": 12.642}, "vCPU_hours": 0.084, "longest_run": "Our DFT code, r²SCAN+D3 single point (6 atoms, 54 k-points, spin-polarised): 17 s on 4 vCPUs (AMD EPYC)"}, {"method": "r²SCAN+D4", "program": "our DFT code", "values": {"volume": 33.48, "a": 4.268, "c": 12.735}, "vCPU_hours": 0.071, "longest_run": "Our DFT code, r²SCAN+D4 relaxation (6 atoms, 243 k-points, 4 steps): 14 s on 4 vCPUs (AMD EPYC)"}, {"method": "r²SCAN+rVV10", "program": "our DFT code", "values": {"volume": 33.03, "a": 4.257, "c": 12.628}, "vCPU_hours": 0.16, "longest_run": "Our DFT code, r²SCAN+rVV10 relaxation (6 atoms, 243 k-points, 5 steps): 48 s on 4 vCPUs (Intel Xeon)"}, {"method": "r²SCAN-L", "program": "VASP 6.6.1", "values": {"volume": 34.61, "a": 4.29, "c": 13.028}}, {"method": "SCAN", "program": "VASP 6.6.1", "values": {"volume": 33.84, "a": 4.259, "c": 12.922}}], "hybrid functionals": [{"method": "B3LYP", "program": "our DFT code", "caution": "Some of these results are doubtful; see the notes after them.", "values": {"volume": 41.62, "a": 4.379, "c": 15.042}, "vCPU_hours": 0.58, "longest_run": "Our DFT code, B3LYP relaxation (6 atoms, 50 k-points, 10 steps): 47 s on 16 vCPUs (AMD EPYC)"}, {"method": "HSE06", "program": "our DFT code", "values": {"volume": 36.12, "a": 4.276, "c": 13.685}, "vCPU_hours": 0.53, "longest_run": "Our DFT code, HSE06 relaxation (6 atoms, 50 k-points, 8 steps): 64 s on 16 vCPUs (Intel Xeon)"}, {"method": "HSE06", "program": "VASP 6.6.1", "values": {"volume": 36.08, "a": 4.267, "c": 13.732}}, {"method": "HSE06+D3", "program": "our DFT code", "values": {"volume": 31.16, "a": 4.204, "c": 12.214}, "vCPU_hours": 0.55, "longest_run": "Our DFT code, r²SCAN+rVV10 relaxation (6 atoms, 243 k-points, 5 steps): 48 s on 4 vCPUs (Intel Xeon)"}, {"method": "HSEsol", "program": "our DFT code", "values": {"volume": 32.92, "a": 4.23, "c": 12.747}, "vCPU_hours": 1.5, "longest_run": "Our DFT code, HSEsol relaxation (6 atoms, 50 k-points, 7 steps): 4.8 min on 16 vCPUs (Intel Xeon)"}, {"method": "PBE0", "program": "our DFT code", "values": {"volume": 36.12, "a": 4.276, "c": 13.688}, "vCPU_hours": 0.47, "longest_run": "Our DFT code, PBE0 single point with band energies (6 atoms, 54 k-points, bands at 1 k-point): 49 s on 16 vCPUs (Intel Xeon)"}, {"method": "r²SCAN0", "program": "our DFT code", "values": {"volume": 34.39, "a": 4.27, "c": 13.072}, "vCPU_hours": 0.41, "longest_run": "Our DFT code, r²SCAN0 relaxation (6 atoms, 50 k-points, 5 steps): 49 s on 16 vCPUs (Intel Xeon)"}, {"method": "r²SCANh", "program": "our DFT code", "values": {"volume": 34.6, "a": 4.281, "c": 13.08}, "vCPU_hours": 0.34, "longest_run": "Our DFT code, r²SCANh single point with band energies (6 atoms, 54 k-points, bands at 1 k-point): 25 s on 16 vCPUs (Intel Xeon)"}]}, "without_a_value": [{"methods": ["OFR2 in VASP"], "why": "Our set-up doesn't run it."}], "notes_on_the_results": {"notes_on_several_methods": [{"methods": ["AM05", "BLYP", "revPBE", "RPBE", "B3LYP"], "note": "Its layers, chains or molecules are all but unbound in this functional, so its volume probably depends on where the relaxation stopped."}]}}